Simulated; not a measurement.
{"formula": "NiCu", "space_group": "P6_3/mmc", "property": "phonon-limited electrical resistivity", "method": {"name": "An attempt at harmonic phonons and their coupling to each spin's electrons by linear response in PBEsol, without spin–orbit coupling", "program": "dft", "known_error": "It leaves out magnons and disorder of the spins, and in our tests it gave 0.24 to 0.79 times the measured resistivities of seven magnets that are ordered at 300 K, and Fe's current a polarisation of 21%, against 77% measured in a film (arXiv:2412.20531)."}, "notes": ["It's in PBEsol since we don't run r²SCAN's linear response on magnets."], "caution": "The crystal's structure or ground state is in some doubt; see the notes after the results.", "values": {"resistivity_300K_microohm_cm": null}, "structure": {"cell": {"a": 2.478, "c": 8.193}, "sites": [["Ni", "2c", "1/3", "2/3", 0.25], ["Cu", "2a", 0, 0, 0]], "relaxed_in": "r²SCAN", "starting_structure": "a calculated one from the Alexandria database"}, "ground_state": {"method": "r²SCAN", "program": "dft", "energy_above_hull_meV_per_atom": 49, "magnetic_order": "antiferromagnetic", "kind_of_order_is_decided_in_this_method": false}, "notes_on_the_results": {"notes": ["No value is given. PBEsol loses its moments, so the response would be of another state than the ground state's. Either state may be the real one.", "The remaining notes are on the crystal's structure and ground state.", "Another structure of this formula, one from the Materials Project in space group R-3m, lies 10 meV per atom below the crystal.", "The magnetic order is undecided, since the lowest states are too close to rank with confidence. DFT often gives a metal weak moments that the real one lacks, so this one's may not be real."]}, "run_times": {"this_property": ["PBEsol single point (4 atoms, 243 k-points, spin-polarised): 7 s on 4 vCPUs (Intel Xeon).", "PBEsol relaxation, 2 runs (4 atoms): 12 s (1,125 k-points, 6 steps) and 12 s (5,832 k-points, 7 steps) on 4 vCPUs.", "PBEsol relaxation (4 atoms, 5,832 k-points, spin-polarised, 2 steps): 11 s on 16 vCPUs (AMD EPYC).", "Together these used 5.0 vCPU-minutes."]}}